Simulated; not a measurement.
{"series": "infrared bands: on several surfaces: Hf(NEt₂)₄ binds at X–H and loses NEt₂ as HNEt₂", "what_changes": "the surface", "about": "These values are gathered from the members' own records, and the series may have further members that aren't given here. A pair of members is compared in the methods that have both. The methods disagree on it if two put it in opposite orders, each by more than any stated margin, and it's otherwise too close to tell if one is within that margin. Signs are counted likewise. A percentage is null where the mean size is within the margin. Agreement between methods doesn't show that they're right.", "quantities": [{"quantity": "the harmonic wavenumber of the mean C–H stretch of CH₃ on C, after the step, in cm⁻¹", "methods_and_checks": [{"for": ["Si(100)-(2×1), with one H on each dimer atom"], "about": "Plane-wave PAW DFT on slabs in VASP 6.6.1, with each method's force constants at its own minimum, for the atoms around the named group alone. In the quantity's name, M stands for an added group's central atom, A for one of the face's own atoms other than C, N, O or a chalcogen, and Hal for a halogen. A mean is over r²SCAN+rVV10's modes of that motion, by our code's assignment, whatever their phase or intensity, so neither it nor a highest mode need be where a member's band peaks. The other methods' modes are matched to those. Anharmonicity, which these values lack, lowers a stretch of H by about 4%, or more if it's hydrogen-bonded. Against 31 measured bands of groups on semiconductors, r²SCAN+rVV10's wavenumbers (with anharmonicity for stretches of H, and otherwise harmonic) are a median 0.6% off, or 12 cm⁻¹, with 12 too high. 30 are within 6%, and the worst is 7% off. Of 23 differences of 20 cm⁻¹ or more between like bands, 23 have the right sign, and their median error is 30%. That passed our marks, which were a median of 2.5%, nine in ten within 6%, four signs in five, and differences to 50%."}, {"for": ["α-cristobalite SiO₂(101) with 4.9 single silanols per nm²"], "about": "Plane-wave PAW DFT on slabs in VASP 6.6.1, with each method's force constants at its own minimum, for the atoms around the named group alone. In the quantity's name, M stands for an added group's central atom, A for one of the face's own atoms other than C, N, O or a chalcogen, and Hal for a halogen. A mean is over r²SCAN+rVV10's modes of that motion, by our code's assignment, whatever their phase or intensity, so neither it nor a highest mode need be where a member's band peaks. The other methods' modes are matched to those. Anharmonicity, which these values lack, lowers a stretch of H by about 4%, or more if it's hydrogen-bonded. Against 27 measured bands of groups on oxides and nitrides, mostly as powders or films, r²SCAN+rVV10's wavenumbers (with anharmonicity for stretches of H, and otherwise harmonic) are a median 1.5% off, or 27 cm⁻¹, with 11 too high. 25 are within 6%, and the worst is 9% off. Of 24 differences of 20 cm⁻¹ or more between like bands, 19 have the right sign, and their median error is 60%. 2 more measured bands couldn't be matched with a calculated one. 1 hadn't finished, and couldn't turn the verdict. That missed our marks, which were a median of 2.5%, nine in ten within 6%, four signs in five, and differences to 50%."}], "members": [{"member": "Si(100)-(2×1), with one H on each dimer atom", "r²SCAN+rVV10": 3069.0, "rev-vdW-DF2": 2984.0, "PBEsol": 3001.0}, {"member": "α-cristobalite SiO₂(101) with 4.9 single silanols per nm²", "r²SCAN+rVV10": 3068.0, "rev-vdW-DF2": 2986.0, "PBEsol": 3001.0}], "agreement": {"margin": 10.0, "all methods": {"on_each_member's_sign": {"agree": 2, "disagree": 0}, "on_each_pair's_order": {"agree": 0, "disagree": 0, "too_close_to_tell": 1}}, "rev-vdW-DF2 against r²SCAN+rVV10": {"on_each_member's_sign": {"agree": 2, "disagree": 0}, "on_each_pair's_order": {"agree": 0, "disagree": 0, "too_close_to_tell": 1}, "mean_difference": -83.5, "mean_absolute_difference_as_percent_of_the_mean_size": 2.7, "mean_absolute_difference_in_changes_between_members_as_percent_of_their_mean_size": null}, "PBEsol against r²SCAN+rVV10": {"on_each_member's_sign": {"agree": 2, "disagree": 0}, "on_each_pair's_order": {"agree": 0, "disagree": 0, "too_close_to_tell": 1}, "mean_difference": -67.5, "mean_absolute_difference_as_percent_of_the_mean_size": 2.2, "mean_absolute_difference_in_changes_between_members_as_percent_of_their_mean_size": null}}}, {"quantity": "the harmonic wavenumber of the mean umbrella of CH₃ on C, after the step, in cm⁻¹", "methods_and_checks": [{"for": ["Si(100)-(2×1), with one H on each dimer atom"], "about": "Plane-wave PAW DFT on slabs in VASP 6.6.1, with each method's force constants at its own minimum, for the atoms around the named group alone. In the quantity's name, M stands for an added group's central atom, A for one of the face's own atoms other than C, N, O or a chalcogen, and Hal for a halogen. A mean is over r²SCAN+rVV10's modes of that motion, by our code's assignment, whatever their phase or intensity, so neither it nor a highest mode need be where a member's band peaks. The other methods' modes are matched to those. Anharmonicity, which these values lack, lowers a stretch of H by about 4%, or more if it's hydrogen-bonded. Against 31 measured bands of groups on semiconductors, r²SCAN+rVV10's wavenumbers (with anharmonicity for stretches of H, and otherwise harmonic) are a median 0.6% off, or 12 cm⁻¹, with 12 too high. 30 are within 6%, and the worst is 7% off. Of 23 differences of 20 cm⁻¹ or more between like bands, 23 have the right sign, and their median error is 30%. That passed our marks, which were a median of 2.5%, nine in ten within 6%, four signs in five, and differences to 50%."}, {"for": ["α-cristobalite SiO₂(101) with 4.9 single silanols per nm²"], "about": "Plane-wave PAW DFT on slabs in VASP 6.6.1, with each method's force constants at its own minimum, for the atoms around the named group alone. In the quantity's name, M stands for an added group's central atom, A for one of the face's own atoms other than C, N, O or a chalcogen, and Hal for a halogen. A mean is over r²SCAN+rVV10's modes of that motion, by our code's assignment, whatever their phase or intensity, so neither it nor a highest mode need be where a member's band peaks. The other methods' modes are matched to those. Anharmonicity, which these values lack, lowers a stretch of H by about 4%, or more if it's hydrogen-bonded. Against 27 measured bands of groups on oxides and nitrides, mostly as powders or films, r²SCAN+rVV10's wavenumbers (with anharmonicity for stretches of H, and otherwise harmonic) are a median 1.5% off, or 27 cm⁻¹, with 11 too high. 25 are within 6%, and the worst is 9% off. Of 24 differences of 20 cm⁻¹ or more between like bands, 19 have the right sign, and their median error is 60%. 2 more measured bands couldn't be matched with a calculated one. 1 hadn't finished, and couldn't turn the verdict. That missed our marks, which were a median of 2.5%, nine in ten within 6%, four signs in five, and differences to 50%."}], "members": [{"member": "Si(100)-(2×1), with one H on each dimer atom", "r²SCAN+rVV10": 1379.0, "rev-vdW-DF2": 1345.0, "PBEsol": 1321.0}, {"member": "α-cristobalite SiO₂(101) with 4.9 single silanols per nm²", "r²SCAN+rVV10": 1381.0, "rev-vdW-DF2": 1345.0, "PBEsol": 1324.0}], "agreement": {"margin": 10.0, "all methods": {"on_each_member's_sign": {"agree": 2, "disagree": 0}, "on_each_pair's_order": {"agree": 0, "disagree": 0, "too_close_to_tell": 1}}, "rev-vdW-DF2 against r²SCAN+rVV10": {"on_each_member's_sign": {"agree": 2, "disagree": 0}, "on_each_pair's_order": {"agree": 0, "disagree": 0, "too_close_to_tell": 1}, "mean_difference": -35.0, "mean_absolute_difference_as_percent_of_the_mean_size": 2.5, "mean_absolute_difference_in_changes_between_members_as_percent_of_their_mean_size": null}, "PBEsol against r²SCAN+rVV10": {"on_each_member's_sign": {"agree": 2, "disagree": 0}, "on_each_pair's_order": {"agree": 0, "disagree": 0, "too_close_to_tell": 1}, "mean_difference": -57.5, "mean_absolute_difference_as_percent_of_the_mean_size": 4.2, "mean_absolute_difference_in_changes_between_members_as_percent_of_their_mean_size": null}}}, {"quantity": "the harmonic wavenumber of the mean scissor of CH₂ on C and N, after the step, in cm⁻¹", "methods_and_checks": [{"for": ["Si(100)-(2×1), with one H on each dimer atom"], "about": "Plane-wave PAW DFT on slabs in VASP 6.6.1, with each method's force constants at its own minimum, for the atoms around the named group alone. In the quantity's name, M stands for an added group's central atom, A for one of the face's own atoms other than C, N, O or a chalcogen, and Hal for a halogen. A mean is over r²SCAN+rVV10's modes of that motion, by our code's assignment, whatever their phase or intensity, so neither it nor a highest mode need be where a member's band peaks. The other methods' modes are matched to those. Anharmonicity, which these values lack, lowers a stretch of H by about 4%, or more if it's hydrogen-bonded. Against 31 measured bands of groups on semiconductors, r²SCAN+rVV10's wavenumbers (with anharmonicity for stretches of H, and otherwise harmonic) are a median 0.6% off, or 12 cm⁻¹, with 12 too high. 30 are within 6%, and the worst is 7% off. Of 23 differences of 20 cm⁻¹ or more between like bands, 23 have the right sign, and their median error is 30%. That passed our marks, which were a median of 2.5%, nine in ten within 6%, four signs in five, and differences to 50%."}, {"for": ["α-cristobalite SiO₂(101) with 4.9 single silanols per nm²"], "about": "Plane-wave PAW DFT on slabs in VASP 6.6.1, with each method's force constants at its own minimum, for the atoms around the named group alone. In the quantity's name, M stands for an added group's central atom, A for one of the face's own atoms other than C, N, O or a chalcogen, and Hal for a halogen. A mean is over r²SCAN+rVV10's modes of that motion, by our code's assignment, whatever their phase or intensity, so neither it nor a highest mode need be where a member's band peaks. The other methods' modes are matched to those. Anharmonicity, which these values lack, lowers a stretch of H by about 4%, or more if it's hydrogen-bonded. Against 27 measured bands of groups on oxides and nitrides, mostly as powders or films, r²SCAN+rVV10's wavenumbers (with anharmonicity for stretches of H, and otherwise harmonic) are a median 1.5% off, or 27 cm⁻¹, with 11 too high. 25 are within 6%, and the worst is 9% off. Of 24 differences of 20 cm⁻¹ or more between like bands, 19 have the right sign, and their median error is 60%. 2 more measured bands couldn't be matched with a calculated one. 1 hadn't finished, and couldn't turn the verdict. That missed our marks, which were a median of 2.5%, nine in ten within 6%, four signs in five, and differences to 50%."}], "members": [{"member": "Si(100)-(2×1), with one H on each dimer atom", "r²SCAN+rVV10": 1477.0, "rev-vdW-DF2": 1434.0, "PBEsol": 1412.0}, {"member": "α-cristobalite SiO₂(101) with 4.9 single silanols per nm²", "r²SCAN+rVV10": 1483.0, "rev-vdW-DF2": 1439.0, "PBEsol": 1414.0}], "agreement": {"margin": 10.0, "all methods": {"on_each_member's_sign": {"agree": 2, "disagree": 0}, "on_each_pair's_order": {"agree": 0, "disagree": 0, "too_close_to_tell": 1}}, "rev-vdW-DF2 against r²SCAN+rVV10": {"on_each_member's_sign": {"agree": 2, "disagree": 0}, "on_each_pair's_order": {"agree": 0, "disagree": 0, "too_close_to_tell": 1}, "mean_difference": -43.5, "mean_absolute_difference_as_percent_of_the_mean_size": 2.9, "mean_absolute_difference_in_changes_between_members_as_percent_of_their_mean_size": null}, "PBEsol against r²SCAN+rVV10": {"on_each_member's_sign": {"agree": 2, "disagree": 0}, "on_each_pair's_order": {"agree": 0, "disagree": 0, "too_close_to_tell": 1}, "mean_difference": -67.0, "mean_absolute_difference_as_percent_of_the_mean_size": 4.5, "mean_absolute_difference_in_changes_between_members_as_percent_of_their_mean_size": null}}}]}